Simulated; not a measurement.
{"formula": "Mo2S3", "space_group": "P2_1/m", "property": "relaxed structure and ground state", "method": {"name": "vdW-DF2", "program": "VASP 6.6.1", "in_general": "The crystal is relaxed with density functional theory in VASP, a plane-wave PAW code, using vdW-DF2, a nonlocal van der Waals functional, with spin. DFT starts from a learned potential's guess (PET-MAD or PET-OMat) where that lies near the starting structure, and from the starting structure too where the guess goes far. A few collinear magnetic orders are tried wherever a moment survives, and the relaxation keeps the starting symmetry unless such an order lowers it. All this is at 0 K, for perfectly ordered crystals, without zero-point energy, spin–orbit coupling or a Hubbard U. VASP gives the energies, forces and stresses, and our own optimiser moves the atoms and the cell, with the stress corrected for the finite cutoff."}, "structure": {"cell": {"a": 6.321, "b": 3.342, "c": 8.98, "beta": 102.78}, "sites": [["Mo", "2e", 0.1056, 0.25, 0.1166], ["Mo", "2e", 0.3159, 0.25, 0.5113], ["S", "2e", 0.5046, 0.25, 0.3065], ["S", "2e", 0.7259, 0.25, 0.0127], ["S", "2e", 0.9678, 0.25, 0.6578]], "relaxed_in": "vdW-DF2", "starting_structure": "a measured one from the Crystallography Open Database", "before_relaxation": {"space_group": "P2_1/m", "cell": {"a": 6.092, "b": 3.208, "c": 8.634, "beta": 102.43}, "sites": [["Mo", "2e", 0.108, 0.25, 0.132], ["Mo", "2e", 0.31, 0.25, 0.509], ["S", "2e", 0.505, 0.25, 0.303], ["S", "2e", 0.729, 0.25, 0.016], ["S", "2e", 0.963, 0.25, 0.661]]}}, "values": {"volume_Å3_per_atom": 18.5, "density_g_per_cm3": 5.17, "formation_energy_eV_per_atom": -0.707, "band_gap_eV": 0.0, "magnetic_order": "none"}, "measured": ["Measured at an unlisted temperature: a = 6.092 Å, b = 3.208 Å, c = 8.634 Å and β = 102.43° (Journal of Solid State Chemistry 2, 188, 1970; COD 1527605). The relaxed volume is 12.3% larger. In the measured cell, the relaxed fractional coordinates put every atom within 0.14 Å of its measured place. One Mo atom's 2 nearest Mo in the measured crystal lie at a mean of 2.87 Å, and in the relaxed one the same atoms lie at a mean of 2.78 Å. Either the calculation or the measurement may be at fault, since published coordinates are often much less sure than the cell."], "notes_on_the_results": {"notes": ["Relaxed Mo₂S₃: space group P2_1/m, 10 atoms in the primitive cell, 18.50 Å³ per atom, 5.17 g/cm³", "Neighbours: Mo1 has 6 S (3 at 2.37 to 2.41 and 3 at 2.71 to 2.74 Å) and 4 Mo (2 at 2.78 and 2 at 3.34 Å) [MoS₆ octahedron, uneven bonds, angles 75 to 109°]. Mo2 has 6 S at 2.40 to 2.80 Å and 4 Mo (2 at 2.91 and 2 at 3.34 Å) [MoS₆ octahedron, uneven bonds, angles 77 to 106°]. S1 has 4 Mo (1 at 2.40, 2 at 2.44 and 1 at 2.71 Å). S2 has 3 Mo (1 at 2.37 and 2 at 2.41 Å). S3 has 5 Mo (2 at 2.67, 2 at 2.74 and 1 at 2.80 Å).", "Formation energy: −0.707 eV per atom, from bcc Mo (space group Im-3m) and orthorhombic S₈ (space group Fddd).", "Magnetism: no moments. Weak ones appear on a coarse mesh of k-points, but not on the finest.", "Band gap (vdW-DF2): none, so it is a metal. The density of states at the Fermi level, averaged over about 0.1 eV, is 0.39 per eV per atom."]}, "run_times": {"this_calculation": ["VASP, vdW-DF2 single point, 5 runs (10 atoms): from 50 s (24 k-points, spin-polarised, light settings) to 4.3 min (280 k-points, spin-polarised) on 16 vCPUs, summing to 13 min.", "The learned potential PET-OMat, finite-difference Hessian to precondition DFT's relaxation, 5 runs (10 atoms): 8 to 12 s each on 4 vCPUs, summing to 52 s.", "VASP, vdW-DF2 relaxation, 5 runs (10 atoms): from 9.4 min (280 k-points, 4 steps) to 39 min (280 k-points, spin-polarised, 8 steps) on 16 vCPUs, summing to 1.7 h.", "VASP, vdW-DF2 single point with band energies (10 atoms, 252 k-points, bands at 198 k-points): 4.7 min on 16 vCPUs (AMD EPYC).", "Together these used 32 vCPU-hours."]}}